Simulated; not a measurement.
{"formula": "Al2HfO5", "space_group": "Cmcm", "property": "large polarons", "method": {"name": "r²SCAN, by Fröhlich's model and Feynman's solution of it, from the band masses, the Born charges and the vibrations at Γ", "program": "dft", "known_error": "In our tests on six simple semiconductors and halides, the electrons' coupling lay within 20% of the value that follows from measurements in five (listed by Devreese, arXiv:cond-mat/0004497) and was half of it in CuCl (whose measured phonon we took from memory), and holes, edges of d or f bands and compounds of Pb, Bi or Po weren't tested."}, "notes": ["Spin–orbit coupling is left out. Where an edge is made of the levels of Hf, other than s levels, it can change that carrier's mass severalfold, and the other values change with the mass.", "Masses are in electron masses, at the polar phonons' energy from each band edge, and α is the Fröhlich coupling. The model leaves out short-range forces, which can trap a carrier whatever its α.", "Here k is in the reciprocal vectors of the cell that is given.", "The remaining notes are on the crystal's structure and ground state.", "The gap in r²SCAN is typically 20 to 30% too narrow, by our tests."], "caution": "Some of these results are doubtful; see the notes after them.", "values": {"electron_frohlich_coupling": null, "electron_polaron_binding_meV": null, "electron_polaron_mass_m_e": null, "hole_frohlich_coupling": 5.76, "hole_polaron_binding_meV": null, "hole_polaron_mass_m_e": null, "mean_longitudinal_polar_phonon_meV": 50}, "structure": {"cell": {"a": 3.634, "b": 9.515, "c": 10.216}, "sites": [["Al", "8f", 0, 0.1368, 0.0474], ["Hf", "4c", 0, 0.8119, 0.25], ["O", "4c", 0, 0.2224, 0.25], ["O", "8f", 0, 0.0403, 0.6127], ["O", "8f", 0, 0.3102, 0.5618]], "relaxed_in": "r²SCAN", "starting_structure": "a calculated one from the Materials Project"}, "ground_state": {"method": "r²SCAN", "program": "dft", "energy_above_hull_meV_per_atom": 96, "magnetic_order": "none"}, "notes_on_the_results": {"notes": ["ε∞ is 3.34 and ε₀ is too large to be sure of, and 1/ε∞ − 1/ε₀, as a mean over directions, is 0.274. The longitudinal polar modes that screen most lie between 11 and 112 meV. One mean stands for them only roughly.", "Electrons, at Γ: the conductivity mass is 0.44, and α uses ⟨√m⟩² = 0.44. Summed over the polar modes, α is 3.35, and with a mean phonon of 50 meV the length √(ħ/2mω) is 13.2 Å. The polaron is bound by 176 meV, and its mass is 0.91. None of these numbers for the electrons counts as a value, since in r²SCAN another valley at a point near k = (0.5, 0.5, 0), or a flat stretch of the band, lies within 0.05 eV of their edge, and the model leaves that out.", "Holes, at Γ: the conductivity mass is 1.1, and α uses ⟨√m⟩² = 1.3. Summed over the polar modes, α is 5.76, and with a mean phonon of 49 meV the length √(ħ/2mω) is 7.8 Å. The polaron is bound by 314 meV, and its mass is 14. With the band's anisotropy, the coupling is taken to add to the polaron's mass as α = 6.75 would in a round band. By direction and band, the masses run from about 0.61 to 3.1 or more, so one mass stands for them only roughly. The polaron's binding and mass count as no value, since so strongly coupled a carrier may well trap itself and hop, which a large polaron's model doesn't describe. Another valley at a point near k = (0.35, 0.55, 0), 0.11 eV further from the gap, is left out."]}, "run_times": {"this_property": ["r²SCAN DFPT Γ-point phonons, permittivity and Born charges with their ground state (16 atoms, 80 k-points, further k-points of its own for the field's response): 32 s on 16 vCPUs (AMD EPYC).", "r²SCAN single point with band energies, 7 runs (16 atoms, 80 k-points): from 11 s to 13 s (both of those: bands at 10 k-points) on 4 vCPUs (AMD EPYC), summing to 83 s.", "Together these used 14 vCPU-minutes."]}}